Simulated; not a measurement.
{"material": "amorphous Al₀.₈Ca₀.₂O₁.₄ on GaP", "family": "amorphous insulators on silicon, germanium and other cubic channels", "design": {"channel": "GaP", "host": "Al", "guest": "Ca", "share": 0.2, "nitrogen": 0}, "what": "one cell of amorphous Al₀.₈Ca₀.₂O₁.₄", "formula": "Al40Ca10O70", "method": "Quenched from the melt with the learned potential PET-MAD, which also gave the vibrations, and relaxed with its cell in r²SCAN (our DFT code). The gap with vibrations is from one snapshot, so its difference from the gap at rest is noisy. A gap is at Γ. It passes over one filled level for every 20 anions, and up to as many empty ones that are spread over fewer than ten atoms. Our DFT code is version 0.2.0, and VASP is version 6.6.1, in our patched build r10. PET-MAD gives forces in two ways, as the gradient of its energy and by a quicker direct prediction, which needn't agree with it. This cell was quenched with the gradient, and the glasses in the method's own check against measurements with the direct forces. The optical permittivity is from r²SCAN in VASP.", "check_against_measurements": {"summary": "This method failed its check, against internal photoemission from one group on 12 channels and photoemission from seven groups on silicon. Between channels, a change in the insulator's conduction edge over the channel's valence edge was 0.68 eV off (root mean square), where 0.5 was allowed and predicting no change gives 0.70. A change of insulator was 0.69 eV off for electrons, against 0.64, and 0.87 for holes, against 0.92. Without silica, both were about twice as far off as predicting no change. Against internal photoemission, the conduction edges of insulators other than silica lay 0.5 eV too low on silicon, on average, and 0.5 eV too high on germanium. Barriers for holes were 0.7 eV too high on average, and Al₂O₃'s and HfO₂'s on silicon 0.9 to 2.3 eV too high. Nine of the alloy channels weren't compared, SiGe among them. The channel's gap, which the barrier for electrons subtracts, is unchecked, as are the density, the permittivity and the bonds.", "properties": {}}, "caveats": ["By our own rule, a cell is partly crystallised if its cations' strongest Bragg peak is over half a perfect crystal's. Glassy ones have 0.15 to 0.4 of it, and some lie between.", "The hybrid's gaps of these glasses can miss those of real films by about 2 eV either way. Silica's is 9.9 eV against a measured 8.9 (Afanas'ev and Stesmans, 2000)."], "quench_ps": 14.1, "partly_crystallised": false, "density_g_cm3": 2.841, "optical_permittivity_zz": 2.685, "gap_ev": {"r2scan": 4.075, "hse06": 5.124, "dielectric_dependent_pbe0": 7.059, "dielectric_dependent_pbe0_with_vibrations": 6.739}, "cations": {"Al": {"anions_around": 4.15, "median_bond_angstrom": 1.779}, "Ca": {"anions_around": 6.0, "median_bond_angstrom": 2.448}}, "largest_force_left_ev_angstrom": 0.023, "structure_from_learned_potential": {"lattice_angstrom": [[11.486, 0.0, 0.0], [0.0, 11.486, 0.0], [0.0, 0.0, 11.486]], "sites_fractional": [["O", 0.5085, 0.8004, 0.5062], ["O", 0.1279, 0.4338, 0.595], ["Ca", 0.1373, 0.097, 0.5963], ["O", 0.4699, 0.2376, 0.6494], ["O", 0.2438, 0.8068, 0.9587], ["Al", 0.9312, 0.932, 0.4288], ["Al", 0.5257, 0.2748, 0.9638], ["O", 0.2682, 0.3468, 0.8136], ["O", 0.3705, 0.3179, 0.0103], ["Ca", 0.9975, 0.6618, 0.3318], ["O", 0.2315, 0.893, 0.7114], ["O", 0.8008, 0.0222, 0.3899], ["Al", 0.8363, 0.7261, 0.6179], ["O", 0.0675, 0.2446, 0.7393], ["Al", 0.1825, 0.1124, 0.1109], ["O", 0.1924, 0.9635, 0.1583], ["Al", 0.6644, 0.5265, 0.5616], ["O", 0.6147, 0.2182, 0.8414], ["O", 0.0555, 0.5483, 0.0974], ["Al", 0.97, 0.6651, 0.0622], ["Al", 0.76, 0.0189, 0.2397], ["Ca", 0.0861, 0.8641, 0.8593], ["Al", 0.5699, 0.9266, 0.0836], ["Al", 0.7648, 0.5178, 0.784], ["Al", 0.7447, 0.1334, 0.5087], ["O", 0.238, 0.4392, 0.1626], ["O", 0.8335, 0.6396, 0.1388], ["O", 0.8129, 0.1377, 0.1539], ["Al", 0.328, 0.6943, 0.9004], ["O", 0.3896, 0.21, 0.4211], ["Ca", 0.6726, 0.8982, 0.4843], ["O", 0.6927, 0.6768, 0.5913], ["O", 0.2664, 0.6983, 0.1652], ["Al", 0.7345, 0.7512, 0.1964], ["O", 0.4352, 0.1407, 0.9228], ["Al", 0.1715, 0.9373, 0.3235], ["Ca", 0.054, 0.3748, 0.1987], ["O", 0.1046, 0.6988, 0.73], ["O", 0.4679, 0.6751, 0.9523], ["O", 0.3197, 0.8756, 0.3396], ["Al", 0.5951, 0.295, 0.7075], ["Al", 0.4642, 0.141, 0.5334], ["Al", 0.2549, 0.195, 0.3545], ["Al", 0.9389, 0.1394, 0.07], ["O", 0.6415, 0.7185, 0.313], ["Al", 0.0495, 0.1487, 0.8536], ["O", 0.0275, 0.7732, 0.144], ["O", 0.27, 0.5582, 0.9552], ["O", 0.847, 0.8362, 0.7249], ["O", 0.9903, 0.0263, 0.7884], ["Al", 0.5529, 0.0647, 0.8548], ["O", 0.6478, 0.7907, 0.0809], ["Al", 0.3474, 0.4335, 0.9111], ["Al", 0.2816, 0.8439, 0.1049], ["Al", 0.2548, 0.7078, 0.3681], ["O", 0.2868, 0.1905, 0.1972], ["O", 0.6324, 0.9785, 0.9512], ["O", 0.5416, 0.5372, 0.4797], ["O", 0.4287, 0.8775, 0.1039], ["O", 0.9923, 0.9791, 0.5578], ["Al", 0.7394, 0.2756, 0.1654], ["Al", 0.8397, 0.3586, 0.3918], ["O", 0.0097, 0.967, 0.3009], ["Al", 0.3741, 0.8721, 0.4798], ["O", 0.7249, 0.2887, 0.3169], ["O", 0.6722, 0.6335, 0.841], ["O", 0.1874, 0.07, 0.4028], ["O", 0.6447, 0.4516, 0.6977], ["O", 0.2739, 0.1139, 0.7436], ["O", 0.955, 0.702, 0.9167], ["Al", 0.1367, 0.3795, 0.7329], ["O", 0.0472, 0.4651, 0.8333], ["O", 0.8411, 0.3854, 0.1396], ["O", 0.4526, 0.3662, 0.2513], ["Al", 0.2069, 0.5719, 0.1005], ["Al", 0.0031, 0.6125, 0.7968], ["O", 0.6114, 0.2625, 0.0878], ["O", 0.6287, 0.5376, 0.0738], ["Al", 0.7755, 0.5062, 0.0755], ["O", 0.8769, 0.2414, 0.4919], ["O", 0.6135, 0.0114, 0.2066], ["O", 0.8234, 0.8798, 0.205], ["O", 0.5024, 0.4332, 0.8911], ["Ca", 0.3766, 0.4489, 0.4011], ["Al", 0.3428, 0.3337, 0.1595], ["Al", 0.3004, 0.1949, 0.8678], ["O", 0.6999, 0.2451, 0.6108], ["Al", 0.8231, 0.3306, 0.6071], ["Al", 0.5311, 0.6752, 0.4145], ["Al", 0.5711, 0.5673, 0.9372], ["Al", 0.3497, 0.9878, 0.711], ["O", 0.9467, 0.2319, 0.9424], ["O", 0.8735, 0.7895, 0.4757], ["O", 0.2841, 0.7517, 0.5249], ["Ca", 0.7609, 0.8139, 0.9102], ["Al", 0.9273, 0.3713, 0.8748], ["O", 0.8258, 0.4788, 0.9295], ["O", 0.4006, 0.6472, 0.3414], ["Al", 0.8959, 0.9746, 0.6769], ["O", 0.3831, 0.0053, 0.5585], ["O", 0.8771, 0.6019, 0.7067], ["O", 0.9703, 0.4401, 0.3681], ["O", 0.9689, 0.9939, 0.0359], ["O", 0.8499, 0.3761, 0.7456], ["Al", 0.1106, 0.4415, 0.4459], ["Ca", 0.5317, 0.7436, 0.7122], ["O", 0.7857, 0.4489, 0.5089], ["O", 0.7674, 0.0246, 0.6164], ["O", 0.4908, 0.957, 0.7619], ["Al", 0.9762, 0.9098, 0.1637], ["O", 0.5962, 0.0967, 0.4648], ["O", 0.1726, 0.5705, 0.3882], ["Al", 0.2338, 0.7463, 0.6671], ["Ca", 0.4821, 0.6812, 0.1572], ["Ca", 0.5351, 0.1917, 0.2854], ["O", 0.1831, 0.3263, 0.3772], ["O", 0.177, 0.1397, 0.9535], ["O", 0.0559, 0.1861, 0.1527], ["O", 0.1231, 0.7947, 0.3645], ["O", 0.3488, 0.6857, 0.7502]]}, "structure_after_r2scan": {"lattice_angstrom": [[11.749, -0.072, 0.029], [-0.072, 11.193, 0.024], [0.029, 0.024, 11.558]], "sites_fractional": [["O", 0.508, 0.7988, 0.5001], ["O", 0.1398, 0.4353, 0.5961], ["Ca", 0.1401, 0.0952, 0.5983], ["O", 0.4719, 0.2459, 0.6405], ["O", 0.2501, 0.8154, 0.9591], ["Al", 0.9293, 0.9395, 0.4307], ["Al", 0.5228, 0.2795, 0.9674], ["O", 0.2679, 0.3496, 0.82], ["O", 0.3787, 0.3292, 0.0183], ["Ca", 0.9986, 0.6631, 0.3407], ["O", 0.2276, 0.8966, 0.704], ["O", 0.7995, 0.0229, 0.3899], ["Al", 0.8384, 0.7288, 0.6198], ["O", 0.0739, 0.2432, 0.7395], ["Al", 0.1806, 0.1145, 0.1099], ["O", 0.1937, 0.964, 0.1598], ["Al", 0.6644, 0.5303, 0.5611], ["O", 0.6051, 0.2189, 0.8436], ["O", 0.0564, 0.5453, 0.0891], ["Al", 0.9691, 0.6632, 0.0625], ["Al", 0.7583, 0.0192, 0.242], ["Ca", 0.0911, 0.8647, 0.8579], ["Al", 0.5701, 0.9268, 0.0864], ["Al", 0.7675, 0.519, 0.7826], ["Al", 0.7396, 0.1264, 0.5139], ["O", 0.2327, 0.4388, 0.1614], ["O", 0.8301, 0.6389, 0.1309], ["O", 0.8142, 0.1363, 0.1528], ["Al", 0.333, 0.7024, 0.8994], ["O", 0.3914, 0.2081, 0.418], ["Ca", 0.6776, 0.8809, 0.4732], ["O", 0.6958, 0.6837, 0.591], ["O", 0.2641, 0.6997, 0.166], ["Al", 0.7319, 0.7461, 0.1942], ["O", 0.4279, 0.1428, 0.927], ["Al", 0.1707, 0.9353, 0.3227], ["Ca", 0.0534, 0.3765, 0.2016], ["O", 0.1085, 0.6964, 0.7295], ["O", 0.4711, 0.6799, 0.9468], ["O", 0.3189, 0.8735, 0.337], ["Al", 0.5926, 0.2952, 0.7092], ["Al", 0.4669, 0.1413, 0.5303], ["Al", 0.258, 0.1912, 0.3549], ["Al", 0.9384, 0.1384, 0.0697], ["O", 0.6401, 0.7129, 0.3121], ["Al", 0.0497, 0.149, 0.8545], ["O", 0.0215, 0.7671, 0.155], ["O", 0.274, 0.5639, 0.9564], ["O", 0.8551, 0.8341, 0.7307], ["O", 0.9888, 0.0249, 0.7903], ["Al", 0.5432, 0.0651, 0.8599], ["O", 0.6466, 0.7897, 0.082], ["Al", 0.351, 0.4383, 0.9124], ["Al", 0.2856, 0.8476, 0.1064], ["Al", 0.2553, 0.7051, 0.3635], ["O", 0.2831, 0.1918, 0.1976], ["O", 0.6258, 0.9797, 0.9521], ["O", 0.5411, 0.5356, 0.4846], ["O", 0.4311, 0.8768, 0.1072], ["O", 0.9879, 0.9895, 0.5584], ["Al", 0.7398, 0.275, 0.1619], ["Al", 0.8385, 0.3563, 0.3943], ["O", 0.009, 0.966, 0.3029], ["Al", 0.3755, 0.8695, 0.4752], ["O", 0.7269, 0.2922, 0.3124], ["O", 0.6765, 0.638, 0.8385], ["O", 0.1888, 0.0658, 0.4061], ["O", 0.6509, 0.4517, 0.6967], ["O", 0.2791, 0.118, 0.7392], ["O", 0.9609, 0.7049, 0.9175], ["Al", 0.1406, 0.3823, 0.735], ["O", 0.0466, 0.4655, 0.8313], ["O", 0.8413, 0.3846, 0.1315], ["O", 0.4476, 0.3738, 0.2551], ["Al", 0.2039, 0.5733, 0.0972], ["Al", 0.0027, 0.6151, 0.7959], ["O", 0.6115, 0.2632, 0.0883], ["O", 0.6293, 0.5346, 0.0658], ["Al", 0.773, 0.5046, 0.0677], ["O", 0.8656, 0.2374, 0.4954], ["O", 0.6155, 0.0115, 0.2091], ["O", 0.8201, 0.8771, 0.209], ["O", 0.5018, 0.4367, 0.8843], ["Ca", 0.3754, 0.4422, 0.4138], ["Al", 0.3407, 0.339, 0.1637], ["Al", 0.2977, 0.1933, 0.8662], ["O", 0.6982, 0.2346, 0.6225], ["Al", 0.814, 0.3289, 0.6097], ["Al", 0.5264, 0.6707, 0.41], ["Al", 0.5733, 0.5717, 0.9316], ["Al", 0.3487, 0.9881, 0.7069], ["O", 0.9481, 0.2307, 0.9412], ["O", 0.8774, 0.7902, 0.4778], ["O", 0.2868, 0.7467, 0.5232], ["Ca", 0.7641, 0.8208, 0.9127], ["Al", 0.9274, 0.3719, 0.8727], ["O", 0.8271, 0.481, 0.9248], ["O", 0.3993, 0.6415, 0.339], ["Al", 0.8955, 0.976, 0.6779], ["O", 0.3867, 0.0032, 0.557], ["O", 0.8799, 0.6015, 0.7049], ["O", 0.9716, 0.4343, 0.3748], ["O", 0.9649, 0.9883, 0.0392], ["O", 0.8512, 0.3725, 0.745], ["Al", 0.1127, 0.4378, 0.4488], ["Ca", 0.5326, 0.7522, 0.7121], ["O", 0.7806, 0.4485, 0.5078], ["O", 0.765, 0.0093, 0.6139], ["O", 0.4831, 0.9571, 0.7649], ["Al", 0.9699, 0.9065, 0.169], ["O", 0.5964, 0.0973, 0.4634], ["O", 0.1717, 0.5667, 0.3843], ["Al", 0.2349, 0.7449, 0.6643], ["Ca", 0.4797, 0.6751, 0.1545], ["Ca", 0.5385, 0.1995, 0.2861], ["O", 0.1853, 0.3216, 0.3821], ["O", 0.1761, 0.1369, 0.9515], ["O", 0.0553, 0.186, 0.1486], ["O", 0.1264, 0.7924, 0.3684], ["O", 0.3501, 0.6934, 0.7495]]}, "run_times": ["r²SCAN and HSE06 on the channel's crystal in our DFT code (8 atoms): 15 s on 16 vCPUs (AMD EPYC).", "melt and quench of the insulator on the channel with PET-MAD, 10 runs (244 atoms): 553 to 1,349 s each on 16 vCPUs (AMD EPYC, Intel Xeon).", "r²SCAN relaxation of the stack in our DFT code, 10 runs (244 atoms): 131 to 268 s each on 16 vCPUs (AMD EPYC, Intel Xeon).", "melt, quench and vibrations of the glass with PET-MAD, on its energy's gradient, 6 runs (120 atoms): 3,834 to 4,713 s each on 4 vCPUs (AMD EPYC, Intel Xeon).", "r²SCAN relaxation of the glass in our DFT code, 6 runs (120 atoms): 92 to 249 s each on 16 vCPUs (AMD EPYC, Intel Xeon).", "levels of the glass in our DFT code, once with HSE06 and twice with dielectric-dependent PBE0, 6 runs (120 atoms): 157 to 395 s each on 16 vCPUs (AMD EPYC, Intel Xeon)."]}